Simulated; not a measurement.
{"formula": "Mn3BrCl7", "space_group": "P3m1", "property": "band gap", "method": {"name": "HSE06, without phonons or spin–orbit coupling", "program": "dft", "known_error": "In our tests HSE06 and r²SCAN disagreed on which magnets are half-metals, as on Co₂MnSi and Co₂FeSi, and we have no test of one spin's gap against measurement."}, "notes": ["HSE06 exaggerates a metal's splitting of the spins, and can make a half-metal of one that really has no such gap, or no moments.", "The calculation keeps the crystal's symmetry, so it could miss a gap that needs orbitals or charges to order, or atoms to pair.", "The remaining notes are on the crystal's structure and ground state.", "r²SCAN+U+rVV10 can choose the wrong magnetic order, or give one to a crystal that really has none."], "caution": "The crystal's structure or ground state is in some doubt; see the notes after the results.", "values": {"band_gap_eV": 0.0, "gap_of_one_spin_eV": 4.71, "sizes_of_the_largest_moments_within_atomic_spheres_μB": {"Mn": 4.08, "Cl": 0.12, "Br": 0.11}}, "structure": {"cell": {"a": 7.165, "c": 5.991}, "sites": [["Mn", "3d", 0.1678, 0.8322, 0], ["Br", "1a", 0, 0, 0.284], ["Cl", "1b", "1/3", "2/3", 0.7454], ["Cl", "3d", 0.4911, 0.5089, 0.2173], ["Cl", "3d", 0.8412, 0.1588, 0.7875]], "relaxed_in": "r²SCAN+U+rVV10 (U = 1.7 eV on Mn)", "starting_structure": "a calculated one from the Alexandria database"}, "ground_state": {"method": "r²SCAN+U+rVV10", "program": "dft", "energy_above_hull_meV_per_atom": 80, "band_gap_eV": 0.0, "magnetic_order": "ferromagnetic", "kind_of_order_is_decided_in_this_method": false}, "notes_on_the_results": {"notes": ["It is a half-metal in HSE06: the minority spin has a gap of 4.71 eV, with the Fermi level about 1.6 eV above the gap's lower edge.", "In r²SCAN+U+rVV10 it is a half-metal too.", "The remaining notes are on the crystal's structure and ground state.", "The magnetic order is undecided, since the lowest states are too close to rank with confidence.", "The crystal comes out as a metal with its U, which suits insulators: a U favours moments, and an order of charges or orbitals that would open a gap can be missed."]}, "run_times": {"this_property": ["HSE06 single point with band energies (11 atoms, 80 k-points, bands at 9 k-points, spin-polarised): 3.4 min on 16 vCPUs (Intel Xeon).", "HSE06 single point with band energies (11 atoms, 80 k-points, bands at 9 k-points, spin-polarised): 95 s on 32 vCPUs (Intel Xeon).", "PBEsol+U single point, 2 runs (11 atoms, 12 k-points, spin-polarised): 9 to 10 s each on 4 vCPUs (Intel Xeon).", "PBEsol+U search for the lowest filling of the orbitals (11 atoms, 12 k-points, spin-polarised, light settings): 10 s on 4 vCPUs (Intel Xeon).", "Together these used 1.8 vCPU-hours."]}}